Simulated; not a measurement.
{"formula": "Ca5RhAu4", "space_group": "P4/mmm", "property": "orbital make-up of the electronic states", "method": {"name": "r²SCAN, with Löwdin's projections of the states", "program": "our DFT code", "known_error": "In our tests on 61 crystals, our DFT code and VASP agreed within 0.05 eV on a centre and 1 point on a share nine times in ten, but another choice of orbitals often changes a share by 10 to 60% of itself, and typically moves a centre by 0.1 eV, or by 0.3 for an early metal's d and 0.7 for a metal's p."}, "notes": ["Our DFT code projects the states on free atoms' orbitals, made orthogonal by Löwdin's method, and our own script averages over energy, so counts and shares are approximate.", "A shell's centre is the mean energy of the middle 80% of its filled states, over all its element's atoms, and its marks are the means around their 10% and 90% points. Its count includes its share of the bonds, so a formally empty shell has one too.", "Energies are from the Fermi level, and states are counted down to −12 eV. A shell may have gaps between its marks, so its centre is a mean and needn't be a level. Weight in a distant band can pull a mark far out, and the centre too.", "Densities of states are of both spins, and are converged to about 5%, except beside narrow peaks and in dips. Those at the Fermi level are averaged over about 0.1 eV, so beside a steep edge they take in its tail.", "The empty d shell of Ca is projected on for the shares, and not for the counts.", "The d shell of Ca is wide enough to take in part of the neighbours' states, so its weight at the Fermi level can be too high.", "These states are calculated without spin–orbit coupling, which would split Au 5d."], "caution": "Some of these results are doubtful; see the notes after them.", "values": {"filled_shells": {"Rh 4d": {"electrons_per_atom": 9.0, "centre_eV": -1.61, "lower_mark_eV": -2.4, "upper_mark_eV": -1.1}, "Au 5d": {"electrons_per_atom": 9.8, "centre_eV": -4.78, "lower_mark_eV": -5.3, "upper_mark_eV": -4.1}}, "states_at_the_fermi_level_per_eV_per_atom": 0.55, "mean_states_per_eV_per_atom_in_ranges_from_the_fermi_level": {"−1.5 to 0 eV": 0.54, "−0.3 to 0 eV": 0.52, "0 to 0.3 eV": 0.6, "0 to 1.5 eV": 0.53}, "shares_at_the_fermi_level_percent": {"Ca 3d": 49, "Rh 4d": 7, "Au 5d": 3, "the rest": 41}, "states_at_the_fermi_level_per_eV_per_atom_of_its_element": {"Ca 3d": 0.53, "Rh 4d": 0.4, "Au 5d": 0.042}}, "structure": {"cell": {"a": 3.557, "c": 17.897}, "sites": [["Ca", "1a", 0, 0, 0], ["Ca", "2g", 0, 0, 0.2041], ["Ca", "2g", 0, 0, 0.4093], ["Rh", "1d", 0.5, 0.5, 0.5], ["Au", "2h", 0.5, 0.5, 0.1022], ["Au", "2h", 0.5, 0.5, 0.307]], "relaxed_in": "r²SCAN", "starting_structure": "a calculated one from the Alexandria database"}, "ground_state": {"method": "r²SCAN", "program": "our DFT code", "energy_above_hull_meV_per_atom": 48, "magnetic_order": "none"}, "notes_on_the_results": {"notes": ["Within 1.5 eV of the Fermi level the density of states, per eV and atom and averaged over about 0.1 eV, is highest (1.16) at −1.30 eV. It stays above half of that from −2.08 to −1.07 eV, which reaches beyond those 1.5 eV. Within 1.5 eV of the Fermi level it is lowest (0.25) at −0.70 eV.", "The rest of the states lies in shells that aren't named, such as most elements' outer s, or in no orbital, as between the atoms. At the Fermi level it is so large that the named shells are a poor description. Most metals' empty p shells aren't projected on, so their neighbours' counts and shares take in part of that weight."]}, "run_times": {"this_property": ["Our DFT code, r²SCAN single point with density of states, 2 runs (10 atoms, 300 k-points, 1,296-point k-mesh for the density of states): 18 to 21 s each on 16 vCPUs (AMD EPYC).", "Of these, the runs added for the analysis of the shells (methods run: r²SCAN) used 4.8 vCPU-minutes.", "Of these, the runs added for the analysis of the Fermi level (methods run: r²SCAN) used 5.6 vCPU-minutes.", "A calculation may also rest on runs that weren't added for it."]}}